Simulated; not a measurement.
{"property": "binding of a point defect to a dislocation", "host": "Ge", "host_structure": "diamond-cubic", "dislocation": "90° Shockley partial", "burgers_vector": "1/6⟨112⟩, 2.32 Å long", "line": "⟨110⟩", "glide_plane": "{111}", "form": "glide set, with the double-period reconstruction", "defect": "Sn in place of Ge", "series": ["Substitutes for Ge, and its vacancy, at the 90° Shockley partial (double period) in Ge, by defect", "Sn in place of Ge at the dislocations of Ge, by dislocation", "Substitutional Sn at the 90° Shockley partial (double period) in diamond-cubic elements, by host"], "definition": "The defect's energy in the perfect crystal less that at its best place found at the core, each over the same cell without it, so that a positive value means attraction. The defect is defined by the atoms added and removed, and may take any shape. The main value has the Fermi level at the middle of each method's own gap, and on each side the charge that HSE06 makes stable there, among those found. The cores' own bands keep their filling.", "cell": "A periodic cell of 576 atoms, 16.1 Å long along the line, has two straight dislocations of opposite sign, joined by a ribbon of intrinsic stacking fault. Each lies 20 Å from the nearest other, and the cell was strained to cancel its mean stress, except along the line. One dislocation takes the defect.", "method": "Plane-wave PAW DFT in our DFT code, at 0 K, with no vibrations or spin–orbit coupling. Every run has a cutoff of 330 eV (the middle of its fade, and below the program's default for many elements), with our DFT code's larger frozen core for Ge, and Gaussian smearing of 0.01 eV. r²SCAN relaxed the structures, at its own lattice. The values in HSE06 and a dielectric-dependent r²SCAN hybrid (5.6% exact exchange, which is 1/ε∞ in r²SCAN) are single points on those. Each supercell's energy follows our DFT code's search for lower electronic states, magnetic ones included. The reference is a perfect supercell of 576 atoms with the same length along the line. Forces are under 0.02 eV/Å, at the k-point (¼, ¼, ¼). Charged cells have Kumagai and Oba's correction, with r²SCAN's static permittivity (a mean of 17.7), and the two cells are aligned by the potential at the atoms farthest from the cores. A charge counts only where our own test finds its carriers bound to the defect, and not spread through the cell or along a core. A carrier that only a hybrid's own relaxation would trap is missed.", "search": "At the core the learned potential PET-MAD made 79 relaxations, from unlike sites and from random leaps. At each charge of the main search another learned potential relaxed 59 starts. DFT relaxed 12 structures: the lowest of those and some sites picked for their strain or bonding, and at other charges its own lowest and some with a bond opened. The perfect crystal was searched likewise, with 3 in DFT.", "known_errors": "This kind of calculation missed its small check against measurements. In Si, r²SCAN binds neutral O 44% and neutral B 90% more strongly than measured, and neutral Au 53% more weakly, though measurements average over sites. A weaker check of sites, mostly against images of nitride alloys, passed with 9 of 10: in eight cases in GaN, AlN and diamond (four from one experiment) r²SCAN puts the solute on the observed side of the core, as its size alone would, and in GaN it picks the dislocation that gathers more Al, but not the one that gathers more Mg. Binding energies in other hosts, and the charge levels, are unchecked. In 15 repeats, a cell with 1.8 times the atoms changed r²SCAN's binding by 0.025 eV (3%) on average, and by up to 0.08 eV (20%) for a charged dopant in GaAs. In 5, a longer line changed it by 0.016 eV (1%) on average. In 29 random cases, two searches from different seeds, one twice as wide and neither with exchanges of atoms, gave main values within 0.05 eV in 25. For a vacancy and an interstitial in SiC they differed by 0.6 and 0.7 eV (19 and 66%). In 6 cases the energy at some charge differed by over 0.1 eV, so the other charges and the levels are less sure. On 67 bindings in 14 semiconductors, r²SCAN in VASP differed by 0.024 eV (2%) on average, and at most by 0.18 eV (43%), for Cu in InP. That leaves out five in which VASP ended in another spin state, and those in which it gave no value. In 58 tests of r²SCAN, PBEsol and RPBE on small cells, these settings gave forces within 0.5% of those at 600 eV with the default cores.", "doubts": ["Some of these results are doubtful; see the notes after them."], "charge": {"at_the_core": 0, "in_the_perfect_crystal": 0}, "binding_energy_eV": {"r²SCAN": 0.36, "HSE06": 0.36, "dielectric-dependent r²SCAN hybrid": 0.37}, "agreement": "All find attraction. They span 0.01 eV, or 3% of their mean size.", "by_charge": {"+2": {"r²SCAN at the core": "leaves holes in a band", "r²SCAN in the perfect crystal": "leaves holes in a band"}, "0": {"r²SCAN at the core": "4 Ge at 2.62–2.70 Å, 0.0 μB", "r²SCAN in the perfect crystal": "4 Ge at 2.59 Å, 0.0 μB", "binding_eV": {"r²SCAN": 0.36, "HSE06": 0.36}}, "−2": {"r²SCAN at the core": "leaves electrons in a band", "r²SCAN in the perfect crystal": "leaves electrons in a band"}}, "charge_levels": {"about": "Transitions between the charges that count, in eV above the perfect crystal's valence edge, so with no shallow, hydrogen-like ones. HSE06 has only the charges that r²SCAN makes stable in or near its gap, at the core or in the crystal. The core's are given only within the window in which the clean core stays neutral, as judged by the clean array's bands and by opening a bond to trap two carriers.", "r²SCAN": {"crystal's_gap": 0.34, "in_the_perfect_crystal": "none found", "window": [0.02, 0.24], "at_the_core": "none found", "binding_eV_with_the_Fermi_level_at_the_window's_ends": [0.36, 0.36]}, "HSE06": {"crystal's_gap": 0.77, "in_the_perfect_crystal": "none found", "window": [0.04, 0.61], "at_the_core": "none found", "binding_eV_with_the_Fermi_level_at_the_window's_ends": [0.36, 0.36]}}, "by_place": {"about": "r²SCAN's binding at each unlike place that it relaxed, with the charge 0 there and in the perfect crystal.", "columns": ["x from the core's middle (Å)", "y", "the clean site's volume (% over the crystal's)", "nearest atoms", "binding (eV)"], "rows": [[2.4, 3.5, 7.2, "4 Ge at 2.62–2.70 Å", 0.36], [-1.1, 3.6, 5.2, "4 Ge at 2.60–2.69 Å", 0.3], [0.2, 2.8, 7.2, "4 Ge at 2.62–2.67 Å", 0.27], [0.7, -0.6, 0.6, "4 Ge at 2.57–2.67 Å", 0.12], [-9.2, 9.4, 0.2, "4 Ge at 2.59–2.60 Å", 0.01, "between the dislocations"], [-2.2, -3.9, -5.8, "4 Ge at 2.54–2.58 Å", -0.28]]}, "structures_in_r²SCAN": {"about": "Of the main states. Atoms are given in Å from the guest, with z along the line, and at the core y normal to {111}. The crystal's nearest neighbours are 2.46 Å apart. A Löwdin charge depends on its basis, and suits only a comparison of the two places.", "clean_core": {"period_ang": 8.03, "in_8.03_ang_of_line": {"rings_of_3_4_5_or_7_atoms": {"5": 4, "7": 8}, "atoms_without_their_four_usual_neighbours": {}}, "shortest_and_longest_bonds_ang": {"Ge–Ge": [2.4, 2.58]}, "least_and_greatest_bond_angle_deg": [94, 134]}, "at_the_core": {"ang_from_the_core's_middle": 4.2, "side": "away from the extra half-plane (stretched)", "clean_site's_Voronoi_volume_percent_over_the_crystal's": 7.2, "clean_site's_neighbours": {"Ge": 4}, "electron's_potential_energy_at_the_clean_site_over_the_far_atoms'_eV": -0.17, "nearest_atoms": "4 Ge at 2.62–2.70 Å", "ang_off_its_site": 0.04, "host_atoms_that_moved_over_0.3_bonds": 0, "Lowdin_charge_e": 0.25, "moment_added_to_the_cell_muB": 0.0, "atoms": ["Sn 0.00 0.00 0.00", "Ge 1.41 -0.72 2.08", "Ge 1.45 -0.73 -2.09", "Ge 0.01 2.66 0.00", "Ge -2.57 -0.79 0.12", "Ge 1.64 -3.18 1.86", "Ge 0.18 0.16 -4.03", "Ge 0.18 0.16 4.06", "Ge -3.56 0.08 -1.97", "Ge -1.16 3.45 2.03", "Ge -1.16 3.46 -2.02", "Ge 0.66 -4.12 -0.27", "Ge -3.58 0.07 2.17", "Ge 2.37 3.47 0.00", "Ge 3.70 0.18 2.01", "Ge 3.72 0.20 -2.02", "Ge 1.91 -3.16 -2.12"]}, "in_the_perfect_crystal": {"nearest_atoms": "4 Ge at 2.59 Å", "ang_off_its_site": 0.0, "host_atoms_that_moved_over_0.3_bonds": 0, "Lowdin_charge_e": 0.26, "moment_added_to_the_cell_muB": 0.0, "relaxation_volume_from_the_cell's_pressure_ang3": 11.0, "atoms": ["Sn 0.00 0.00 0.00", "Ge 1.22 -0.87 2.11", "Ge 1.22 -0.87 -2.11", "Ge 0.00 2.59 0.00", "Ge -2.45 -0.87 0.00", "Ge 0.00 0.00 4.05", "Ge 0.00 0.00 -4.05", "Ge -3.51 0.00 2.02", "Ge -3.51 0.00 -2.02", "Ge -2.34 -3.31 0.00", "Ge 3.51 0.00 2.03", "Ge -1.17 3.31 2.02", "Ge 3.51 0.00 -2.03", "Ge 2.34 3.31 0.00", "Ge 1.17 -3.31 2.03", "Ge 1.17 -3.31 -2.03", "Ge -1.17 3.31 -2.02"]}}, "notes_on_the_results": {"doubts": ["Our DFT code warned of gap_may_close in HSE06 and the dielectric-dependent r²SCAN hybrid."]}, "run_times": ["r²SCAN relaxation of the host alone in the dipole's cell, with a search for lower electronic states, in our DFT code (576 atoms): 376 s on 32 vCPUs (AMD EPYC).", "a search of a defect's sites and shapes, with the learned potential PET-MAD, 2 runs (576 atoms): 189 to 255 s each on 16 vCPUs (AMD EPYC).", "r²SCAN relaxation of the defect in the dipole's cell, with a search for lower electronic states, in our DFT code, 12 runs (576 atoms): 494 to 721 s each on 32 vCPUs (AMD EPYC, Intel Xeon).", "relaxations with a learned potential, and not DFT, 6 runs (576 atoms): 3 to 9 s each on one shared H100.", "HSE06 single point of the defect in the dipole's cell, with a search for lower electronic states, in our DFT code (576 atoms): 54 s on one H100.", "HSE06 single point of the host alone in the dipole's cell, with a search for lower electronic states, in our DFT code (576 atoms): 48 s on one H200.", "r²SCAN relaxation of carriers that the clean core traps, in the dipole's cell, with a search for lower electronic states, in our DFT code, 2 runs (576 atoms): 417 to 443 s each on 32 vCPUs (AMD EPYC).", "dielectric-dependent r²SCAN hybrid single point of the defect in the dipole's cell, with a search for lower electronic states, in our DFT code (576 atoms): 59 s on one H200.", "dielectric-dependent r²SCAN hybrid single point of the host alone in the dipole's cell, with a search for lower electronic states, in our DFT code (576 atoms): 61 s on one H200.", "r²SCAN relaxation of the host alone in the perfect supercell, with a search for lower electronic states, in our DFT code (576 atoms): 359 s on 32 vCPUs (AMD EPYC).", "r²SCAN relaxation of the defect in the perfect supercell, with a search for lower electronic states, in our DFT code, 3 runs (576 atoms): 405 to 444 s each on 32 vCPUs (AMD EPYC).", "HSE06 single point of the defect in the perfect supercell, with a search for lower electronic states, in our DFT code (576 atoms): 46 s on one H200.", "HSE06 single point of the host alone in the perfect supercell, with a search for lower electronic states, in our DFT code (576 atoms): 46 s on one H200.", "dielectric-dependent r²SCAN hybrid single point of the defect in the perfect supercell, with a search for lower electronic states, in our DFT code (576 atoms): 63 s on one H200.", "dielectric-dependent r²SCAN hybrid single point of the host alone in the perfect supercell, with a search for lower electronic states, in our DFT code (576 atoms): 62 s on one H200."]}